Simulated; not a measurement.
{"formula": "Ba2Mg4GeSi3", "space_group": "P-4m2", "property": "electric field gradients and quadrupole couplings", "method": {"name": "r²SCAN", "program": "dft", "known_error": "In our tests on 74 crystals, 83 quadrupole couplings of various elements lay typically 10% from the measured ones, and within 25% four times in five, though small ones can be far off."}, "notes": ["The gradients are for atoms at rest. Vzz is the tensor's principal value of largest size. A coupling is the size of eQVzz/h, for the isotope's tabulated quadrupole moment Q (Stone, IAEA, INDC(NDS)-0833, 2021). A site's number counts its element's sites in the structure's order."], "caution": "Some of these results are doubtful; see the notes after them.", "structure": {"cell": {"a": 4.63, "c": 11.368}, "sites": [["Ba", "2g", 0, 0.5, 0.2529], ["Mg", "1a", 0, 0, 0], ["Mg", "1b", 0.5, 0.5, 0], ["Mg", "2g", 0, 0.5, 0.6307], ["Ge", "1c", 0.5, 0.5, 0.5], ["Si", "1d", 0, 0, 0.5], ["Si", "2g", 0, 0.5, 0.8659]], "relaxed_in": "r²SCAN", "starting_structure": "a calculated one from the Alexandria database"}, "values": {"sites": {"Ba": {"Vzz_1e21_V_per_m2": 3.43, "asymmetry": 0.09, "isotope": "137Ba", "quadrupole_coupling_size_MHz": 19.6, "highest_NQR_line_MHz": 9.81}, "Mg1": {"Vzz_1e21_V_per_m2": -0.03}, "Mg2": {"Vzz_1e21_V_per_m2": -0.03}, "Mg3": {"Vzz_1e21_V_per_m2": -1.07, "asymmetry": 0.24, "Vzz_axis": "along c (towards a neighbouring Si)", "isotope": "25Mg", "quadrupole_coupling_size_MHz": 5.15, "highest_NQR_line_MHz": 1.53}, "Ge": {"Vzz_1e21_V_per_m2": -19.7, "asymmetry": 0.0, "isotope": "73Ge", "quadrupole_coupling_size_MHz": 93.3, "highest_NQR_line_MHz": 15.6}, "Si1": {"Vzz_1e21_V_per_m2": -7.02, "asymmetry": 0.0}, "Si2": {"Vzz_1e21_V_per_m2": -0.12, "asymmetry": 0.15}}}, "ground_state": {"method": "r²SCAN", "program": "dft", "energy_above_hull_meV_per_atom": 65, "magnetic_order": "none"}, "notes_on_the_results": {"notes": ["At Ba, Ge, Si1 and Si2, a coarser mesh of k-points may change the gradient by up to a quarter, or by 0.04 × 10²¹ V/m² where it is small.", "At Mg1 the asymmetry comes out as 0.00, with Vzz along c, and 25Mg's coupling and highest NQR line as 0.144 and 0.043 MHz. Only Vzz is given as a value, and it shows only that the gradient is near zero, since in a metal so small a one may be mostly the k-mesh's noise.", "At Mg2 the asymmetry comes out as 0.00, with Vzz along c, and 25Mg's coupling and highest NQR line as 0.141 and 0.042 MHz. Only Vzz is given as a value, and it shows only that the gradient is near zero, since in a metal so small a one may be mostly the k-mesh's noise."]}, "run_times": {"this_property": ["r²SCAN single point with electric field gradients, 2 runs (10 atoms): 11 s (768 k-points) and 18 s (1,620 k-points) on 16 vCPUs (AMD EPYC)."]}}